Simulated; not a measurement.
{"what": "the Zr 3d, Ti 2p and O 1s XPS lines at a defect", "defect": "interstitial H", "place": "2.2 Å from the electrode's outer plane at interface 2", "stack": "orthorhombic Hf₀.₅Zr₀.₅O₂ between TiN(111) electrodes with 5.6 more O per nm²", "series": ["XPS lines: Interstitial H, in a stack of orthorhombic Hf₀.₅Zr₀.₅O₂ between TiN(111) electrodes with 5.6 more O per nm², by its depth", "XPS lines: Interstitials at interface 2, in a stack of orthorhombic Hf₀.₅Zr₀.₅O₂ between TiN(111) electrodes with 5.6 more O per nm², by the element", "XPS lines: Interstitial H at the interface, for orthorhombic Hf₀.₅Zr₀.₅O₂ between electrodes, by the electrode"], "model": "The clean cell has 374 atoms and an area of 160 Å², with sides of 15.2 and 10.5 Å. It repeats the electrode and the oxide with no vacuum, so it's a shorted capacitor with two interfaces, whose outer planes of metal are 18.1 Å apart. The electrode is 7 atomic planes of rock-salt TiN(111), ending in Ti. It's strained by +1.6% and +1.3% in the plane, to fit the oxide, which has r²SCAN's lattice. The oxide has 9 O atoms beyond its formula for each interface. Its interior is polarised across the layers, from interface 2 towards interface 1, and its planes of Hf and Zr alternate. From interface 1 to 2, its planes of 12 cations have 20, 24, 25, 24, 24, 24 and 21 O atoms before, between and after them. The oxide's first layer at interface 1 is polarised the other way, which makes a head-to-head wall about 5 Å in, with an extra O atom. The learned potential PET-MAD annealed its faces from 2200 K, with springs that kept the electrode whole and the layers from mixing. r²SCAN took the lowest of 3 such stacks, tried 14 local disturbances on it (none of the last round lowered it by over 0.06 eV), and relaxed its atoms and period. It is one model, and a real interface has many structures. The Zr atoms at the head-to-head wall can trap electrons, which then count in the charge state of a defect beside them.", "method": "XPS binding energies by ΔSCF in VASP 6.6.1, with plane waves to 420 eV and PAW potentials, in the meta-GGA r²SCAN, the meta-GGA LAK and the GGA PBEsol, each self-consistent. A binding energy is the total energy with one core electron taken from one atom, less the ground state's, with the atoms held. The valence electrons relax about the hole. The hole is spherical and has no spin, and the other core electrons are frozen, so there are no multiplets, spin–orbit splittings, satellites or widths. The structures were relaxed beforehand in our DFT code's r²SCAN. The runs have the one k-point (¼, ¼, 0), 0.2 eV of Gaussian smearing and no spin. The electron goes to the Fermi level, so the cell stays neutral. The hole's periodic images are removed by this study's own model of a Gaussian charge between grounded plates, with the oxide's calculated optical permittivity. The metal's electrons screen the hole, partly on its own atom, whose gain is counted in the bands within about 1 eV of the Fermi level. Holes are made only in the metal and within about 5.5 Å of it, since in so small a cell a further one and its images can pull the oxide's conduction band down to the Fermi level. The defect has the lowest form that a search found near its site, from starts that were built by rule or proposed by learned potentials. It's named as it was built, and its bonds show what it became. Only a few of the added and near atoms have a hole. Most near ones were picked for a bond to an added atom or for the largest change of their potential in our DFT code, so they aren't typical. The Fermi level sets its charge. Its own images are removed by that model too, with the static permittivity and a charge that is fitted to the far atoms' levels. The PAW files are H, Hf_sv_GW, N, O, Ti_sv and Zr_sv. Where mixing didn't settle, a run went on by direct minimisation, and any error from FEXCP is that first try's.", "known_errors": "Against measurements, this study's HSE06 values (r²SCAN's at metals) were off on average by 0.32 eV (28.4%) in 55 shifts of atoms at interfaces or defects (with the right sign in 50 of the 51 of 0.3 eV or more), 0.33 eV (12.1%) in 16 shifts between layers (with the right sign in 16 of the 16 of 0.3 eV or more) and 0.42 eV (42% of a typical shift of 1 eV) in 38 lines counted from another element's or from a metal's Fermi level. Our marks are 25% with nine right signs in ten for each of the first two groups, and 0.5 eV for the third. By those, the first misses. Without GeO₂'s values, whose miss led us to change Ge's PAW file, the first group was 0.29 eV (26.6%) off, and the first misses. 49 more measured values have no calculated one. A measured peak's assignment to a bonding is itself often inferred, and some were measured on another shell, as Ga's and Ge's 3d. Of the shifts in the first two groups, O's 12 were 0.50 eV (32.1%) off. As a test of the frozen core, HSE06's shifts between gas molecules were set against all-electron ΔSCF in PySCF: Zr 3d was, in one shift, 0.09 eV (4%) too large; Ti 2p was, in one shift, 0.29 eV (7%) too large; O 1s was, on average over 15 shifts, 0.02 eV (1%) off. The oxide's binding energies include this model's interface dipole, and are probably too high: against 18 measurements, such stacks' barriers for electrons in our DFT code's HSE06 were 0.8 eV off on average (25%) with oxidised interfaces and 1.3 eV (42%) with stoichiometric ones, mostly too low. In r²SCAN, in two stacks on Ru, a 4 × 4 mesh of k-points lowered the metal's line by 0.12 to 0.13 eV, which can be most of a metal atom's shift, and six of the oxide's by up to 0.06 eV (6% of a shift of 1 eV). In four stacks, twice the area moved eight of the oxide's lines by −0.07 to +0.12 eV. It raised most those whose hole draws part of an electron into the oxide, as happens where the barrier is low. ", "notes": ["The oxide's first layer at interface 1 is polarised the other way, which makes a head-to-head wall about 5 Å in, with an extra O atom. The Zr atoms at the head-to-head wall can trap electrons, which then count in the charge state of a defect beside them.", "No value is given where the hole and its periodic images pull an empty level of the oxide down to the Fermi level, and so draw electrons from the metal, which sudden photoemission need not do. That is so in r²SCAN, LAK and PBEsol for Zr199 in the clean stack, Zr193 in the clean stack, Zr194 in the clean stack, O186 in the clean stack and O174 in the clean stack, and in r²SCAN for Zr337 in the clean stack and Zr337 with the defect.", "A hole within 3.5 Å of the metal can take much of an electron from it. Its value is then that of this well-screened state, which lies up to about 1 eV under the poorly screened one, may hold only part of the line's intensity, and doesn't count in a mean line. That is so in LAK and PBEsol for Zr337 in the clean stack and Zr337 with the defect."], "conventions": "A shift is positive where the binding energy is higher, and counts from a layer's mean line in the clean stack: Zr 3d and O 1s from that of the orthorhombic Hf₀.₅Zr₀.₅O₂ and Ti 2p from that of the electrode. A mean line is that of the layer's regular inner atoms, with their mean initial state and the mean screening of up to three of them. In the oxide they are those 3 to 5.5 Å from the metal, which screens them more than it would a thick film, and so unevenly that this zero is uncertain by a few tenths of an eV. A shift's initial-state part is that of the core's Kohn–Sham level in the ground state, and its final-state part is the rest, which comes from how the hole is screened. Each binding energy is calculated as a difference from the same line in a gas, and put on an absolute scale by the measured Ti 2p₃/₂ at 465.4 eV in TiCl₄ (as given in Kahk, Faraday Discuss., 236, 364, 2022) and O 1s at 539.9 eV in H₂O (as given in Huang, J. Chem. Theory Comput., 20, 7990, 2024). A shift uses no measured value. Bader charges are our DFT code's, in r²SCAN, without the hole. Atoms keep their numbers in the clean stack. A depth counts from the plane that divides two layers, which an interface's own atoms can lie on either side of. Added atoms follow the last. A change is an atom's binding energy with the defect, less its own in the clean stack. Places in Å count from the defect's centre, with z across the layers.", "mean_lines_of_the_clean_stack": [{"line": "Ti 2p", "layer": "electrode", "inner_atoms": 40, "of_which_a_hole_counts_in_the_mean": 1, "shift_eV": "the zero", "Ti 2p₃/₂ binding energy from the Fermi level, eV": {"r²SCAN": 455.15, "LAK": 455.02, "PBEsol": 455.59}, "standard_deviation_of_their_initial_state_shifts_in_PBEsol_eV": 0.03}, {"line": "Zr 3d", "layer": "orthorhombic Hf₀.₅Zr₀.₅O₂", "inner_atoms": 12, "of_which_a_hole_counts_in_the_mean": 0, "shift_eV": "the zero", "standard_deviation_of_their_initial_state_shifts_in_PBEsol_eV": 0.15}, {"line": "O 1s", "layer": "orthorhombic Hf₀.₅Zr₀.₅O₂", "inner_atoms": 49, "of_which_a_hole_counts_in_the_mean": 1, "shift_eV": "the zero", "O 1s binding energy from the Fermi level, eV": {"r²SCAN": 531.78, "LAK": 531.75, "PBEsol": 531.77}, "standard_deviation_of_their_initial_state_shifts_in_PBEsol_eV": 0.37, "part of the line that is screening by the other layers, in the continuum model, eV": -0.31}], "the_same_atoms_in_the_clean_stack": [{"atom": "Zr337", "place": "2.8 Å into the orthorhombic Hf₀.₅Zr₀.₅O₂ from the electrode's outer plane at interface 2", "bonds_angstrom": {"O327": 2.058, "O353": 2.108, "O326": 2.125, "O319": 2.148, "O355": 2.296, "O369": 2.314, "O318": 2.363}, "bader_charge": 2.66, "Zr 3d binding energy from the Fermi level, less that of gaseous ZrF₄ from the vacuum, eV": {"LAK": -8.84, "PBEsol": -8.8}}, {"atom": "Ti10", "place": "in the electrode's outer plane at interface 2", "bonds_angstrom": {"N32": 2.06, "N31": 2.08, "N28": 2.089, "O353": 2.117, "O370": 2.14, "O355": 2.298}, "bader_charge": 1.81, "Ti 2p shift, eV": {"r²SCAN": -0.06, "LAK": -0.08, "PBEsol": -0.03}, "parts_of_PBEsol's_shift_eV": {"initial_state": 0.17, "final_state": -0.2}, "Ti 2p₃/₂ binding energy from the Fermi level, eV": {"r²SCAN": 455.09, "LAK": 454.94, "PBEsol": 455.57}}, {"atom": "O319", "place": "4.1 Å into the orthorhombic Hf₀.₅Zr₀.₅O₂ from the electrode's outer plane at interface 2", "bonds_angstrom": {"Hf305": 2.117, "Zr337": 2.148, "Zr342": 2.258, "Hf303": 2.278}, "bader_charge": -1.37, "O 1s shift, eV": {"r²SCAN": -0.08, "LAK": -0.08, "PBEsol": -0.08}, "parts_of_PBEsol's_shift_eV": {"initial_state": -0.1, "final_state": 0.02}, "O 1s binding energy from the Fermi level, eV": {"r²SCAN": 531.7, "LAK": 531.67, "PBEsol": 531.69}, "its_gain_of_electrons_with_the_hole_in_r²SCAN": 0.0}], "with_the_defect": [{"place": "2.2 Å into the orthorhombic Hf₀.₅Zr₀.₅O₂ from the electrode's outer plane at interface 2", "new_bonds_angstrom": {"Ti10–H375": 2.14, "Zr337–H375": 1.91, "Zr344–H375": 2.06}, "broken_bonds_angstrom": {"Zr344–O372": 3.02}, "atoms_with_a_hole": [{"atom": "Zr337", "which": "bonded to the added H", "place": "2.8 Å into the orthorhombic Hf₀.₅Zr₀.₅O₂ from the electrode's outer plane at interface 2", "bonds_angstrom": {"H375": 1.907, "O327": 2.108, "O353": 2.142, "O319": 2.193, "O326": 2.195, "O318": 2.308, "O355": 2.34, "O369": 2.442}, "bader_charge": 2.58, "Zr 3d binding energy from the Fermi level, less that of gaseous ZrF₄ from the vacuum, eV": {"LAK": -9.07, "PBEsol": -9.04}, "change_eV": {"LAK": -0.23, "PBEsol": -0.24}, "parts_of_PBEsol's_change_eV": {"initial_state": -0.39, "final_state": 0.15}}, {"atom": "Ti10", "which": "bonded to the added H", "place": "in the electrode's outer plane at interface 2", "bonds_angstrom": {"N31": 2.082, "N32": 2.082, "N28": 2.125, "H375": 2.144, "O353": 2.198, "O370": 2.296, "O355": 2.435}, "bader_charge": 1.77, "Ti 2p shift, eV": {"r²SCAN": -0.01, "LAK": -0.04, "PBEsol": 0.03}, "parts_of_PBEsol's_shift_eV": {"initial_state": 0.29, "final_state": -0.26}, "Ti 2p₃/₂ binding energy from the Fermi level, eV": {"r²SCAN": 455.14, "LAK": 454.98, "PBEsol": 455.63}, "change_eV": {"r²SCAN": 0.05, "LAK": 0.04, "PBEsol": 0.06}, "parts_of_PBEsol's_change_eV": {"initial_state": 0.13, "final_state": -0.07}}, {"atom": "O319", "which": "2.6 Å from the defect's centre", "place": "4.1 Å into the orthorhombic Hf₀.₅Zr₀.₅O₂ from the electrode's outer plane at interface 2", "bonds_angstrom": {"Hf305": 2.108, "Zr337": 2.193, "Zr342": 2.233, "Hf303": 2.267}, "bader_charge": -1.37, "O 1s shift, eV": {"r²SCAN": -0.24, "LAK": -0.24, "PBEsol": -0.23}, "parts_of_PBEsol's_shift_eV": {"initial_state": -0.25, "final_state": 0.02}, "O 1s binding energy from the Fermi level, eV": {"r²SCAN": 531.54, "LAK": 531.51, "PBEsol": 531.54}, "its_gain_of_electrons_with_the_hole_in_r²SCAN": 0.0, "change_eV": {"r²SCAN": -0.16, "LAK": -0.17, "PBEsol": -0.15}, "parts_of_PBEsol's_change_eV": {"initial_state": -0.15, "final_state": 0.0}}], "near_atoms_angstrom": {"H375": [0.0, 0.0, 0.0], "Zr337": [-1.67, 0.74, -0.56], "Zr344": [0.67, -1.82, -0.69], "O370": [1.53, -1.06, 1.04], "Ti10": [-0.17, 0.03, 2.14], "O318": [-0.73, -0.85, -1.94], "O353": [-1.88, -0.73, 0.98], "O355": [-0.33, 2.07, 0.82], "O331": [1.76, -0.17, -1.57], "O319": [-0.29, 1.78, -1.91], "Hf305": [0.68, 0.45, -3.23], "O356": [-0.4, -3.25, 0.77], "O348": [2.77, 1.75, 1.01], "Zr341": [3.35, 0.72, -0.74], "Zr342": [0.73, 3.37, -0.72], "Ti14": [2.85, 0.06, 2.24], "O327": [-3.33, -0.23, -1.42]}, "PBEsol's initial-state changes of the near atoms' lines, with no hole, eV": {"Zr337 3d": -0.39, "Zr344 3d": -0.16, "O370 1s": -0.15, "Ti10 2p": 0.13, "O318 1s": -0.01, "O353 1s": -0.07, "O355 1s": -0.21, "O331 1s": -0.03, "O319 1s": -0.15, "Hf305 4f": -0.14, "O356 1s": -0.05, "O348 1s": -0.04, "Zr341 3d": -0.03, "Zr342 3d": -0.11, "Ti14 2p": 0.01, "O327 1s": -0.14}}], "agreement_of_the_functionals_on_the_changes": {"margin": 0.1, "all methods": {"on_each_atom's_sign": {"agree": 2, "disagree": 0, "too_close_to_tell": 1}, "on_each_pair's_order": {"agree": 2, "disagree": 0, "too_close_to_tell": 1}}, "PBEsol against LAK": {"on_each_atom's_sign": {"agree": 2, "disagree": 0, "too_close_to_tell": 1}, "on_each_pair's_order": {"agree": 2, "disagree": 0, "too_close_to_tell": 1}, "mean_difference": 0.01, "mean_absolute_difference_as_percent_of_the_mean_size": 11.4, "mean_absolute_difference_in_changes_between_atoms_as_percent_of_their_mean_size": 11.1}, "r²SCAN against LAK": {"on_each_atom's_sign": {"agree": 1, "disagree": 0, "too_close_to_tell": 1}, "on_each_pair's_order": {"agree": 1, "disagree": 0}, "mean_difference": 0.01, "mean_absolute_difference_as_percent_of_the_mean_size": 9.5, "mean_absolute_difference_in_changes_between_atoms_as_percent_of_their_mean_size": 0.0}}, "median minutes for one hole on 32 CPUs, with each functional starting from the last one's orbitals": {"PBEsol": 24.1, "r²SCAN": 19.3, "LAK": 20.7}, "run_times": ["single points of the ground state in VASP, in PBEsol, then r²SCAN, then LAK, 2 runs (374 to 375 atoms): 4,543 to 5,147 s each on 32 vCPUs (AMD EPYC).", "single points with a core hole in VASP, in PBEsol, then r²SCAN, then LAK, 13 runs (374 to 375 atoms): 2,429 to 10,112 s each on 32 vCPUs (AMD EPYC, Intel Xeon)."]}